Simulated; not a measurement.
{"formula": "Ba3TeO6", "space_group": "R-3", "property": "lattice thermal conductivity", "of": {"temperature_K": 600}, "method": {"name": "the phonons' Boltzmann equation with three-phonon, four-phonon and isotope scattering, and wave-like tunnelling between branches, on forces from r²SCAN", "program": "The DFT code, phono3py 4.13 and FourPhonon 1.3, with our own scripts for the force constants", "known_error": "In our test of r²SCAN near 300 K on 7 crystals with such strongly damped phonons, it was typically a factor of 1.4 from the measured value, and mostly too low."}, "notes": ["The crystal is taken as perfectly ordered, and any mixing of its elements on one kind of site, as in a solid solution, would usually lower the conductivity, and greatly if their masses differ widely.", "The conductivity is a mean over directions, for the perfect lattice as it is at 0 K, whether or not that survives to this temperature.", "The force constants were fitted to the forces in 70 randomly displaced supercells, with Born charges found by perturbation theory with r²SCAN.", "The strongest bonds set the cubic forces' share, which says little of a loosely held atom.", "The carriers' medians are weighted by the heat that each mode carries, and that of the free path needn't be the product of the other two. These medians follow whichever modes still carry the heat, so more scattering can raise them.", "Branches are counted from the lowest at each wavevector.", "The phonons' mesh has 375 wavevectors, and a listed mode's share of the heat is that of all its equivalent wavevectors together. The modes nearest Γ also stand for the longer waves that the mesh misses, so their shares, and those of the lowest frequencies, depend on the mesh.", "Tunnelling between branches is in the conductivity, and is left out of the shares of the heat and of the medians.", "An element's sites are numbered in the order in which the structure lists them.", "Wavevectors q are in the reciprocal axes of the conventional cell.", "The values leave out spin–orbit coupling.", "The remaining notes are on the crystal's structure and ground state.", "The gap in r²SCAN is typically 20 to 30% too narrow, by our tests."], "caution": "Some of these results are doubtful; see the notes after them.", "structure": {"cell": {"a": 10.361, "c": 12.096}, "sites": [["Ba", "18f", 0.0352, 0.2686, 0.211], ["Te", "3a", 0, 0, 0], ["Te", "3b", 0, 0, 0.5], ["O", "18f", 0.0237, 0.1635, 0.9062], ["O", "18f", 0.0223, 0.1671, 0.4102]], "relaxed_in": "r²SCAN", "starting_structure": "a calculated one from the Alexandria database"}, "values": {"conductivity_W_per_m_K": 1.6, "conductivity_by_axis_W_per_m_K": {"a": 1.6, "b": 1.6, "c": 1.4}, "isotopically_pure_conductivity_W_per_m_K": 1.6, "conductivity_in_100_nm_grains_W_per_m_K": 1.3, "conductivity_by_axis_within_one_100_nm_grain_W_per_m_K": {"a": 1.4, "b": 1.4, "c": 1.2}, "frequency_below_which_heat_is_carried_in_100_nm_grains_cm-1": {"50%": 40, "90%": 124}, "percent_of_heat_by_the_lowest_three_branches_in_100_nm_grains": 76, "lattice_thermal_diffusivity_mm2_per_s": 0.74, "isochoric_heat_capacity_MJ_per_m3_K": 2.1, "heat_carriers": {"median_free_path_nm": 19, "median_speed_km_per_s": 2.1, "median_lifetime_ps": 7.9, "percent_of_heat_capacity_that_carries_half_the_heat": 0.7}, "frequency_below_which_heat_is_carried_cm-1": {"50%": 36, "90%": 106}, "percent_of_heat_by_frequency_cm-1": {"0 to 50": 70, "50 to 100": 20, "100 to 150": 4, "150 to 200": 1, "200 to 250": 0, "250 to 300": 0, "over 300": 5}, "percent_of_heat_by_branch": {"1": 25, "2": 29, "3": 27, "4": 2, "5": 1, "6": 2, "7 to 60": 14}, "modes_that_carry_the_most_heat": [{"branch": 3, "at": "q = (1/5, 0, 0)", "equivalent_wavevectors": 6, "frequency_cm-1": 34, "speed_km_per_s": 4.5, "lifetime_ps": 13, "percent_of_heat": 7.5}, {"branch": 2, "at": "q = (1/5, 0, 0)", "equivalent_wavevectors": 6, "frequency_cm-1": 17, "speed_km_per_s": 2.4, "lifetime_ps": 28, "percent_of_heat": 4.5}, {"branch": 3, "at": "q = (0, 1/5, 1/5)", "equivalent_wavevectors": 6, "frequency_cm-1": 40, "speed_km_per_s": 4.2, "lifetime_ps": 8.6, "percent_of_heat": 3.6}, {"branch": 3, "at": "q = (1/5, 0, 1/5)", "equivalent_wavevectors": 6, "frequency_cm-1": 40, "speed_km_per_s": 4.2, "lifetime_ps": 7.6, "percent_of_heat": 3.1}, {"branch": 2, "at": "q = (1/5, 0, 1/5)", "equivalent_wavevectors": 6, "frequency_cm-1": 21, "speed_km_per_s": 2.3, "lifetime_ps": 23, "percent_of_heat": 2.8}, {"branch": 3, "at": "q = (0, 0, 1/5)", "equivalent_wavevectors": 2, "frequency_cm-1": 24, "speed_km_per_s": 4.2, "lifetime_ps": 22, "percent_of_heat": 2.8}, {"branch": 1, "at": "q = (1/5, 0, 0)", "equivalent_wavevectors": 6, "frequency_cm-1": 12, "speed_km_per_s": 1.6, "lifetime_ps": 32, "percent_of_heat": 2.5}, {"branch": 1, "at": "q = (1/5, 0, 1/5)", "equivalent_wavevectors": 6, "frequency_cm-1": 19, "speed_km_per_s": 2.1, "lifetime_ps": 24, "percent_of_heat": 2.5}], "heat_capacity_weighted_anharmonic_linewidth_percent_of_frequency": 4.9, "cubic_forces_at_classical_thermal_displacements_percent_of_harmonic": 21, "four_phonon_percent_of_heat_carrying_phonons_scattering": 10, "tunnelling_percent_of_conductivity": 23}, "ground_state": {"method": "r²SCAN", "program": "dft", "energy_above_hull_meV_per_atom": 82, "magnetic_order": "none"}, "notes_on_the_results": {"notes": ["The conductivity would be 9% higher without four-phonon scattering, and unchanged in the relaxation-time approximation.", "Our own correction for the longest sound waves, which phono3py's mesh samples poorly, gives 12% of the conductivity.", "The grains' walls are taken to scatter every phonon. The conductivity in grains includes 0.36 W/(m K) of tunnelling, which was calculated again with the walls' scattering added to the modes' widths. The values by axis within one grain include tunnelling.", "Tunnelling isn't calculated again for the mean values without four-phonon scattering and with one isotope of each element, but is held at 0.36 W/(m K).", "By the fitted force constants, the lowest optical mode at Γ is 75 cm⁻¹, with 90% of its kinetic energy on Ba; and the lowest mode of the waves that double the cell, at q = (1/2, 0, 1/2), is 44 cm⁻¹, with 71% of its kinetic energy on Ba, 17% on Te (17% on Te2) and 12% on O (11% on O2). A mode can be low because its atoms are heavy, so these shares needn't show which atom is held most loosely.", "At 600 K its phonons are strongly damped. Heat then also shifts their frequencies, which is left out, and can change the value by a third or more.", "A separate calculation of its harmonic spectrum, by frozen waves, found no imaginary mode at its own wavevectors.", "The remaining notes are on the crystal's structure and ground state.", "The crystal lies 82 meV per atom above another structure of this formula, one built by analogy with a form of Sr₃TeO₆, in space group P-1."]}, "run_times": {"this_property": ["Drawing of randomly displaced supercells: 2 s on 4 vCPUs (AMD EPYC).", "r²SCAN single point, 74 runs: from 6 s (60 atoms, 4 k-points) to 37 s (100 atoms, 2×2×2 k-mesh) on 16 vCPUs (Intel Xeon), summing to 21 min.", "r²SCAN DFPT permittivity and Born charges with their ground state (20 atoms, 32 k-points, further k-points of its own for the field's response): 20 s on 16 vCPUs (Intel Xeon).", "phono3py and FourPhonon, phonon Boltzmann transport with three-phonon scattering and randomly sampled four-phonon processes, after a fit of force constants to given forces (20 atoms, 375 three-phonon q-points): 4.9 min on 16 vCPUs (AMD EPYC).", "Together these used 7.0 vCPU-hours."]}}